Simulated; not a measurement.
{"formula": "RbCdZrF7", "space_group": "Cmcm", "property": "Bader charges", "method": {"name": "r²SCAN, with Bader's analysis of the density", "program": "our DFT code", "known_error": "In our tests on over 100 crystals, our DFT code's and VASP's mean charges of an element differed by 0.01 e in the median, and by about 0.3 e at most, in perchlorates, where our DFT code's match a calculation with all the electrons."}, "notes": ["A Bader charge is not an oxidation state: in a salt it's usually smaller, and in an alloy it also counts how the atoms share the space.", "Our own script averages the atoms' charges, and gives any maximum of the density on a bond between two like atoms of a non-metal or metalloid to those atoms.", "The remaining notes are on the crystal's structure and ground state.", "The gap of a halide in r²SCAN is typically 25 to 35% too narrow, by our tests."], "values": {"mean_charges_e": {"Rb": 0.93, "Cd": 1.55, "Zr": 2.88, "F": -0.77}, "mean_basin_volumes_Å3": {"Rb": 26.8, "Cd": 13.6, "Zr": 9.5, "F": 15.4}}, "structure": {"cell": {"a": 6.825, "b": 11.088, "c": 8.524}, "sites": [["Rb", "4a", 0, 0, 0], ["Cd", "4c", 0, 0.3082, 0.25], ["Zr", "4c", 0, 0.6939, 0.25], ["F", "4c", 0, 0.51, 0.25], ["F", "8f", 0, 0.2948, 0.5132], ["F", "8g", 0.1775, 0.8498, 0.25], ["F", "8g", 0.2047, 0.1419, 0.25]], "relaxed_in": "r²SCAN", "starting_structure": "a calculated one from the Materials Project"}, "ground_state": {"method": "r²SCAN", "program": "our DFT code", "energy_above_hull_meV_per_atom": 2, "magnetic_order": "none"}, "notes_on_the_results": {"notes": ["The basins leave out 2% of the cell, where the density is under 0.001 electrons per bohr³."]}, "run_times": {"this_property": ["Our DFT code, r²SCAN single point with Bader charges (20 atoms, 144 k-points): 38 s on 4 vCPUs (AMD EPYC)."]}}